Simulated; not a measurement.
{"title": "Selective deposition: binding and first reactions of SiH₂Cl₂ [dichlorosilane] on Ge(100)-(2×1), with one H on each dimer atom", "notation": "A star marks what is bound to the surface.", "series": [{"series": "Selective deposition: SiH₂Cl₂ [dichlorosilane] on each surface", "what_changes": "the surface"}, {"series": "Selective deposition: each precursor on Ge(100)-(2×1), with one H on each dimer atom", "what_changes": "the precursor"}], "method": {"slab": "The slab was cut from the bulk crystal, with 7 atomic layers and an H-capped back. The lowest 2 layers and their H are held. For this record DFT relaxed all but the 32 held atoms of the slab's 80 (Ge₅₆H₂₄), in a periodic cell of 11.31 by 11.31 Å at 90° (1.28 nm²) that is 27.5 Å high.", "dft": "Plane-wave PAW DFT, with a cutoff of 510 eV (around which the plane waves fade out), a 2×2 mesh of k-points shifted from Γ by 0.5 and 0.5 of a step, Gaussian smearing of 0.01 eV and a dipole correction. Each gas is one molecule in a box, at the same cutoff. Structures were converged on r²SCAN+rVV10's own forces, to 0.03 eV/Å unless a doubt says otherwise, by our optimiser, in which a learned potential only chooses the next point. Each energy is then a single point with a search for lower electronic states, magnetic ones included. The values in HSE06-D3(BJ), optB88-vdW, rev-vdW-DF2 and ωB97M-V are such single points on r²SCAN+rVV10's structures, and not those methods' own minima or saddles.", "search_for_poses": "Poses of the whole molecule were proposed by the learned potential PET-MAD-S 1.6.0 and another learned potential, from 208 starts and by brief heating. DFT relaxed 6 of the lowest. The bound state is the lowest that stayed whole, of those and of the reactions' own starts, and a lower one may exist.", "search_for_reactions": "The sorts of reaction were chosen by rule, from the molecule's groups and the face's sites. Each was searched with the potential PET-MAD (PET-MAD-S 1.6, learned from r²SCAN without spin), with D3(BJ) added, from many docked starts at a few sites of each kind and from the lowest poses, by climbing from half-made bonds and by driving them. A second search with a learned potential proposed further paths. DFT followed the likeliest paths of the likeliest sorts, going by their tops and by how firmly their products are held. A product is its own path's, and a lower one may lie at another site. A saddle has a negative curvature in DFT, and was followed down on both sides. No barrier was searched for between the gas, the bound state and a path's own start. A lower path, or another reaction altogether, may exist.", "warnings": "The optimiser's points go through the program's interface for dynamics, which can warn of a trajectory's energy whenever the search jumps to an unrelated structure. A real change of electronic state at a given structure shows against its single point, and is then listed as a doubt.", "states": "All of these are r²SCAN+rVV10's, unless a key names another method. An atom's number is its place in the cell, and a bonded neighbour is any atom within about 1.3 times the sum of the covalent radii, which at a saddle can be a mere contact. Energies count from the surface before the step, with any arriving gas far away. An imaginary wavenumber is from DFT's curvature along a direction that the optimiser's model gave, so its size is a lower limit. Bader's charges are left out where their basins were doubtful, and on a slab with covalent bonds between like atoms, where their signs can mislead. Löwdin's are on another scale, and are too positive by the electrons that their orbitals miss, as their mean shows. A slab's gap and edges are those of the whole thin slab at its k-points, surface states and underside included, so they aren't the material's own. Those points omit Γ, so they can overstate even the slab's gap, and serve only to compare states. Where a molecule has no bound empty level, its LUMO is a state of its box. The dipole is the whole cell's, and is positive where its positive end is on top. Lists of vibrations hold the other atoms still, and so can give a smaller imaginary one. Positions are those of the molecule and the atoms that hold it, with the vacuum along +z."}, "known_errors": ["This method's transition states missed our check against measurements: r²SCAN+rVV10 put 18 of 19, mostly of small molecules on silicon and metals, lower against the gas than experiments do, and was off by 0.38 eV on average (76% of their mean size, or 3.7 decades in a rate at 250 °C), and rev-vdW-DF2 by 0.30 eV (59%). A second check judged r²SCAN+rVV10's mean errors by pass marks that we fixed beforehand. Its measurements are mostly of small molecules, and its desorptions mostly of weakly bound ones, near 200 K. The 55 free-energy barriers to desorption from metals were 22% off, mostly too high, which passes, but is no better than guessing one value for all (rev-vdW-DF2 was 30% off, mostly too low, and misses). Without Au and Ag r²SCAN+rVV10's error is 32%, which would miss. The 31 on bare oxides and graphite were 18% off, which passes (rev-vdW-DF2 was 29% off, and misses). The 20 prefactors of desorption were 1.5 decades off, mostly too high, which only just passes, but is no better than guessing one value for all. The 16 free-energy barriers to a first reaction on metals were 26% off, mostly too low, which misses (rev-vdW-DF2 was 26% off, mostly too low, and misses). The 14 free-energy barriers to a layer's decomposition on metals were 51% off, mostly too high, which misses, and is no better than guessing one value for all (rev-vdW-DF2 was 50% off, and misses). The worst was four times too high, in a perfect layer that left its fragments no free site, and 3 more layers gave no value. The 10 chances that a precursor reacts at a collision were 4.2 decades off, too high in 8, which misses, and is no better than guessing one value for all (rev-vdW-DF2 was 4.0 decades off, too high in 8, and misses). About half of those references are our estimates from the dose that saturates a face, whereas the calculation is for its best site. The 12 chances that H₂ or CH₄ reacts at a collision with a metal were 1.6 decades off, too high in 12, which passes (rev-vdW-DF2 was 1.0 decades off, too high in 10, and passes). The 43 full layers' densities were 27% off, which misses. On metals the outcome was right for 42 of 43 molecules that react on heating, and 18 of 27 that leave whole, which misses. Another 5 of its slowest cases hadn't ended. No rate was checked for a precursor of Mo, Ru or Hf, on a native oxide, or for any precursor on a layer.", "In r²SCAN+rVV10, 39 bound states moved by 0.02 eV on average (1% of the binding), and by 0.2 eV at most. The tops of 34 fastest reactions moved by 0.11 eV (11% of the barrier): four were lower by 0.1 to 0.5 eV, and three were higher, the worst by 0.8 and 1.2 eV. Once a slower reaction's top fell by 0.5 eV, which made it the fastest. Both searches share their potentials and their rules for sites, so they can miss the same path.", "Outside the rates, energies are electronic ones, extrapolated to no smearing, with no zero-point, thermal or entropy terms and no spin–orbit coupling. They hold for this slab and coverage, and the slab's size wasn't varied for this case.", "The face is one ideal slab, without steps, defects or impurities other than any that its description names, and it carries one such molecule in each cell.", "These are calculated steps on ideal slabs, and no forecast of whether or where a film grows, even where the methods agree. A rule that we built on such steps called 22 of 50 published cases of selective deposition rightly (44%), where always saying “no selectivity” gets 25.", "Our H-terminated Ge(100) is taken to keep all its H, but a dimer's loss of H₂ costs only 1.3 eV on average in r²SCAN+rVV10. So a hot face has some bare dimers, whose reactions are left out, and can outweigh those that are given."], "binding": {"value": {"quantity": "adsorption energy, which is negative where it binds. With its sign turned it's the barrier to desorption, if none lies in the way of adsorption", "eV": {"r²SCAN+rVV10": -0.3, "HSE06-D3(BJ)": -0.44, "optB88-vdW": -0.37, "rev-vdW-DF2": -0.25, "ωB97M-V": -0.41}, "agreement": "The slab's 5 methods with dispersion agree on the sign, and span 0.19 eV, or 63% of r²SCAN+rVV10's value."}, "relaxed_poses_above_the_lowest_in_r²SCAN+rVV10_eV": "0.00, 0.00, 0.01, 0.01, 0.01, 0.02. These are the relaxations' own energies, before any search for a lower magnetic state.", "held_by": "no bond or hydrogen bond, going by distances", "shortest_distances_Å": {"its Si to the face's H": 2.96}, "states": {"the surface alone": {"bonded_neighbours_Å": {"H73": "Ge49 1.54", "H78": "Ge54 1.54"}, "loewdin_charges_e": {"H73": -0.02, "H78": -0.02, "mean of all atoms": 0.03}, "gap_eV": {"r²SCAN+rVV10": 1.39, "HSE06-D3(BJ)": 1.79}, "band_edges_from_the_vacuum_eV": {"r²SCAN+rVV10": {"highest_filled": -4.93, "lowest_empty": -3.54}, "HSE06-D3(BJ)": {"highest_filled": -5.11, "lowest_empty": -3.32}}, "dipole_e_Å": -0.01}, "the free molecule": {"bonded_neighbours_Å": {"Si81": "H83 1.47, H82 1.47, Cl84 2.04, Cl85 2.04", "Cl84": "Si81 2.04"}, "loewdin_charges_e": {"Si81": 0.97, "Cl84": -0.24, "mean of all atoms": 0.07}, "homo_lumo_gap_eV": {"r²SCAN+rVV10": 7.38, "HSE06-D3(BJ)": 8.02}}, "the bound molecule": {"bonded_neighbours_Å": {"H73": "Ge49 1.53", "H78": "Ge54 1.53", "Si81": "H82 1.47, H83 1.47, Cl85 2.05, Cl84 2.05", "Cl84": "Si81 2.05"}, "loewdin_charges_e": {"H73": -0.04, "H78": -0.04, "Si81": 0.93, "Cl84": -0.23, "mean of all atoms": 0.03}, "gap_eV": {"r²SCAN+rVV10": 1.39, "HSE06-D3(BJ)": 1.79}, "dipole_e_Å": 0.2}}, "vibrations": {"method": "r²SCAN+rVV10, harmonic, with imaginary wavenumbers written as negative", "moving_atoms": "H2Cl2Si", "zero_point_energy_less_the_reactants_eV": 0.01, "wavenumbers_per_cm": [2277, 2264, 947, 863, 716, 582, 571, 512, 183, 72, 70, 52, 35, 29, 26]}, "positions_Å": "Ge49 6.23 5.08 15.25; Ge54 2.26 9.06 15.26; H73 5.92 5.39 16.73; H78 2.56 8.75 16.73; Si81 4.28 7.04 18.55; H82 5.17 6.15 19.31; H83 3.43 7.88 19.41; Cl84 3.04 5.87 17.41; Cl85 5.44 8.27 17.41"}, "reactions": [{"sort": "a swap of its Cl for the hydrogen of the face's Ge–H", "equation": "Ge–H* + SiH₂Cl₂ → Ge–Cl* + SiH₃Cl", "reacting_bonds": {"where_the_path's_search_began": "at a GeH bonded to three Ge", "bonds_to_form": ["Ge50–Cl84", "Si81–H74"], "bonds_to_break": ["Ge50–H74"], "bonds_free_to_break_or_stay": ["Si81–Cl84"]}, "outcome": "One saddle was found on the path.", "values": [{"quantity": "barrier, from the bound molecule to the highest saddle", "eV": {"r²SCAN+rVV10": 1.35, "HSE06-D3(BJ)": 1.34, "optB88-vdW": 1.16, "rev-vdW-DF2": 1.16, "ωB97M-V": 1.56}, "agreement": "The slab's 5 methods with dispersion span 0.40 eV, or 30% of r²SCAN+rVV10's value."}, {"quantity": "energy of the highest saddle, from the reactants apart", "eV": {"r²SCAN+rVV10": 1.05, "HSE06-D3(BJ)": 0.9, "optB88-vdW": 0.78, "rev-vdW-DF2": 0.9, "ωB97M-V": 1.15}, "agreement": "The slab's 5 methods with dispersion agree on the sign, and span 0.37 eV, or 35% of r²SCAN+rVV10's value."}, {"quantity": "reaction energy with all the products on the surface, from the reactants apart", "eV": {"r²SCAN+rVV10": -0.11, "HSE06-D3(BJ)": -0.28, "optB88-vdW": -0.3, "rev-vdW-DF2": -0.16, "ωB97M-V": -0.16}, "agreement": "The slab's 5 methods with dispersion agree on the sign, and span 0.19 eV, or 173% of r²SCAN+rVV10's value."}, {"quantity": "reaction energy with the by-product in the gas, from the reactants apart", "eV": {"r²SCAN+rVV10": 0.17, "HSE06-D3(BJ)": 0.11, "optB88-vdW": 0.04, "rev-vdW-DF2": 0.09, "ωB97M-V": 0.18}, "agreement": "The slab's 5 methods with dispersion agree on the sign, and span 0.14 eV, or 82% of r²SCAN+rVV10's value."}, {"quantity": "desorption energy of the by-product, which includes the surface's relaxation afterwards, with no barrier searched for", "eV": {"r²SCAN+rVV10": 0.28, "HSE06-D3(BJ)": 0.38, "optB88-vdW": 0.34, "rev-vdW-DF2": 0.26, "ωB97M-V": 0.34}, "agreement": "The slab's 5 methods with dispersion agree on the sign, and span 0.12 eV, or 43% of r²SCAN+rVV10's value."}], "states": [{"state": "the path's start", "is": "a minimum", "energy_eV": -0.29, "lengths_Å": {"Ge50–Cl84": 4.42, "Si81–H74": 2.87, "Ge50–H74": 1.53, "Si81–Cl84": 2.04}, "bonded_neighbours_Å": {"Ge50": "H74 1.53, Ge42 2.45, Ge47 2.45, Ge53 2.49", "H74": "Ge50 1.53", "Si81": "H83 1.47, H82 1.48, Cl84 2.04, Cl85 2.05", "Cl84": "Si81 2.04"}, "loewdin_charges_e": {"Ge50": 0.1, "H74": -0.04, "Si81": 0.93, "Cl84": -0.23, "mean of all atoms": 0.03}, "gap_eV": {"r²SCAN+rVV10": 1.39, "HSE06-D3(BJ)": 1.79}, "dipole_e_Å": -0.1}, {"state": "the saddle", "is": "a saddle", "energy_eV": 1.05, "lengths_Å": {"Ge50–Cl84": 2.73, "Si81–H74": 1.54, "Ge50–H74": 1.86, "Si81–Cl84": 2.47}, "angles_deg": {"H74–Ge50–Cl84": 66, "Si81–Cl84–Ge50": 72, "Ge50–H74–Si81": 128, "Cl84–Si81–H74": 77}, "imaginary_wavenumber_per_cm": 129, "bonded_neighbours_Å": {"Ge50": "H74 1.86, Ge47 2.46, Ge42 2.49, Ge53 2.50, Cl84 2.73", "H74": "Si81 1.54, Ge50 1.86", "Si81": "H83 1.47, H82 1.47, H74 1.54, Cl85 2.15, Cl84 2.47", "Cl84": "Si81 2.47, Ge50 2.73"}, "loewdin_charges_e": {"Ge50": 0.29, "H74": -0.1, "Si81": 0.83, "Cl84": -0.42, "mean of all atoms": 0.03}, "gap_eV": {"r²SCAN+rVV10": 1.25, "HSE06-D3(BJ)": 1.64}, "dipole_e_Å": -0.35}, {"state": "the path's end", "is": "a minimum", "energy_eV": -0.11, "lengths_Å": {"Ge50–Cl84": 2.21, "Si81–H74": 1.48, "Ge50–H74": 4.08, "Si81–Cl84": 3.29}, "bonded_neighbours_Å": {"Ge50": "Cl84 2.21, Ge42 2.45, Ge47 2.45, Ge53 2.50", "H74": "Si81 1.48", "Si81": "H82 1.47, H83 1.48, H74 1.48, Cl85 2.07", "Cl84": "Ge50 2.21"}, "loewdin_charges_e": {"Ge50": 0.3, "H74": -0.11, "Si81": 0.75, "Cl84": -0.27, "mean of all atoms": 0.03}, "gap_eV": {"r²SCAN+rVV10": 1.4, "HSE06-D3(BJ)": 1.8}, "dipole_e_Å": -0.32}, {"state": "the surface after the step", "is": "a minimum", "lengths_Å": {"Ge50–Cl84": 2.19}, "bonded_neighbours_Å": {"Ge50": "Cl84 2.19, Ge42 2.45, Ge47 2.45, Ge53 2.51", "Cl84": "Ge50 2.19"}, "loewdin_charges_e": {"Ge50": 0.31, "Cl84": -0.27, "mean of all atoms": 0.03}, "gap_eV": {"r²SCAN+rVV10": 1.4, "HSE06-D3(BJ)": 1.79}, "band_edges_from_the_vacuum_eV": {"r²SCAN+rVV10": {"highest_filled": -5.23, "lowest_empty": -3.83}, "HSE06-D3(BJ)": {"highest_filled": -5.42, "lowest_empty": -3.62}}, "dipole_e_Å": -0.23}, {"state": "the leaving gas", "is": "a molecule of SiH₃Cl", "lengths_Å": {"Si81–H74": 1.48}, "bonded_neighbours_Å": {"H74": "Si81 1.48", "Si81": "H82 1.48, H74 1.48, H83 1.48, Cl85 2.05"}, "loewdin_charges_e": {"H74": -0.08, "Si81": 0.8, "mean of all atoms": 0.06}, "homo_lumo_gap_eV": {"r²SCAN+rVV10": 7.31, "HSE06-D3(BJ)": 7.87}}], "vibrations_at_its_top": {"method": "r²SCAN+rVV10, harmonic, with imaginary wavenumbers written as negative", "moving_atoms": "H3Cl2Ge2Si", "zero_point_energy_less_the_reactants_eV": 0.0, "wavenumbers_per_cm": [2300, 2252, 1812, 1084, 886, 842, 810, 748, 399, 316, 248, 227, 206, 192, 190, 181, 162, 129, 99, 77, 67, 51, 33, -129]}, "positions_Å": {"the saddle": "Ge42 7.14 6.98 13.98; Ge47 10.00 9.89 14.03; Ge50 9.13 7.89 15.18; Ge53 10.85 6.08 15.26; H74 7.95 7.81 16.62; Si81 7.75 8.86 17.72; H82 7.89 10.27 17.32; H83 7.89 8.43 19.12; Cl84 10.21 8.71 17.55; Cl85 5.63 8.63 17.46", "the surface after the step": "Ge42 7.13 6.98 13.99; Ge47 9.99 9.84 13.99; Ge50 9.03 7.94 15.20; Ge53 10.80 6.17 15.26; Cl84 8.48 8.49 17.25"}}, {"sort": "exchange of its Cl with the face's Ge–H", "equation": "Ge–H* + SiH₂Cl₂ → Ge–SiH₂Cl* + HCl", "reacting_bonds": {"where_the_path's_search_began": "at a GeH bonded to three Ge, with that group's own hydrogen", "bonds_to_form": ["H74–Cl85", "Si81–Ge50"], "bonds_to_break": ["Ge50–H74", "Si81–Cl85"]}, "outcome": "One saddle was found on the path.", "values": [{"quantity": "barrier, from the bound molecule to the highest saddle", "eV": {"r²SCAN+rVV10": 1.68, "HSE06-D3(BJ)": 1.69, "optB88-vdW": 1.56, "rev-vdW-DF2": 1.52, "ωB97M-V": 1.97}, "agreement": "The slab's 5 methods with dispersion span 0.45 eV, or 27% of r²SCAN+rVV10's value."}, {"quantity": "energy of the highest saddle, from the reactants apart", "eV": {"r²SCAN+rVV10": 1.38, "HSE06-D3(BJ)": 1.25, "optB88-vdW": 1.19, "rev-vdW-DF2": 1.27, "ωB97M-V": 1.56}, "agreement": "The slab's 5 methods with dispersion agree on the sign, and span 0.37 eV, or 27% of r²SCAN+rVV10's value."}, {"quantity": "reaction energy with all the products on the surface, from the reactants apart", "eV": {"r²SCAN+rVV10": 0.28, "HSE06-D3(BJ)": 0.06, "optB88-vdW": 0.17, "rev-vdW-DF2": 0.25, "ωB97M-V": 0.24}, "agreement": "The slab's 5 methods with dispersion agree on the sign, and span 0.22 eV, or 79% of r²SCAN+rVV10's value."}, {"quantity": "reaction energy with the by-product in the gas, from the reactants apart", "eV": {"r²SCAN+rVV10": 0.52, "HSE06-D3(BJ)": 0.31, "optB88-vdW": 0.42, "rev-vdW-DF2": 0.45, "ωB97M-V": 0.51}, "agreement": "The slab's 5 methods with dispersion agree on the sign, and span 0.21 eV, or 40% of r²SCAN+rVV10's value."}, {"quantity": "desorption energy of the by-product, which includes the surface's relaxation afterwards, with no barrier searched for", "eV": {"r²SCAN+rVV10": 0.24, "HSE06-D3(BJ)": 0.26, "optB88-vdW": 0.25, "rev-vdW-DF2": 0.19, "ωB97M-V": 0.27}, "agreement": "The slab's 5 methods with dispersion agree on the sign, and span 0.08 eV, or 33% of r²SCAN+rVV10's value."}], "states": [{"state": "the saddle", "is": "a saddle", "energy_eV": 1.38, "lengths_Å": {"H74–Cl85": 1.87, "Si81–Ge50": 2.74, "Ge50–H74": 1.8, "Si81–Cl85": 2.77}, "angles_deg": {"Ge50–H74–Cl85": 147, "Si81–Cl85–H74": 35, "H74–Ge50–Si81": 35, "Cl85–Si81–Ge50": 79}, "imaginary_wavenumber_per_cm": 536, "bonded_neighbours_Å": {"Ge50": "H74 1.80, Ge42 2.45, Ge47 2.46, Ge53 2.50, Si81 2.74", "H74": "Si81 1.65, Ge50 1.80", "Si81": "H83 1.47, H82 1.47, H74 1.65, Cl84 2.09, Ge50 2.74", "Cl85": "none"}, "loewdin_charges_e": {"Ge50": 0.11, "H74": 0.07, "Si81": 0.8, "Cl85": -0.48, "mean of all atoms": 0.03}, "gap_eV": {"r²SCAN+rVV10": 1.41, "HSE06-D3(BJ)": 1.8}, "dipole_e_Å": -0.18}, {"state": "the path's end", "is": "a minimum", "energy_eV": 0.28, "lengths_Å": {"H74–Cl85": 1.3, "Si81–Ge50": 2.38, "Ge50–H74": 3.9, "Si81–Cl85": 3.32}, "bonded_neighbours_Å": {"Ge50": "Si81 2.38, Ge42 2.46, Ge47 2.46, Ge53 2.50", "H74": "Cl85 1.30", "Si81": "H82 1.48, H83 1.48, Cl84 2.08, Ge50 2.38", "Cl85": "H74 1.30"}, "loewdin_charges_e": {"Ge50": -0.04, "H74": 0.25, "Si81": 0.65, "Cl85": -0.16, "mean of all atoms": 0.03}, "gap_eV": {"r²SCAN+rVV10": 1.39, "HSE06-D3(BJ)": 1.79}, "dipole_e_Å": -0.13}, {"state": "the surface after the step", "is": "a minimum", "lengths_Å": {"Si81–Ge50": 2.37}, "bonded_neighbours_Å": {"Ge50": "Si81 2.37, Ge42 2.45, Ge47 2.45, Ge53 2.50", "Si81": "H83 1.48, H82 1.48, Cl84 2.07, Ge50 2.37"}, "loewdin_charges_e": {"Ge50": -0.05, "Si81": 0.66, "mean of all atoms": 0.03}, "gap_eV": {"r²SCAN+rVV10": 1.39, "HSE06-D3(BJ)": 1.79}, "band_edges_from_the_vacuum_eV": {"r²SCAN+rVV10": {"highest_filled": -5.09, "lowest_empty": -3.7}, "HSE06-D3(BJ)": {"highest_filled": -5.29, "lowest_empty": -3.5}}, "dipole_e_Å": -0.12}]}], "other_sorts_that_were_searched": [{"sort": "scission of its Si–Cl bond", "equation": "SiH₂Cl₂ → SiH₂Cl* + Cl*", "outcome": "The potential ranked it behind those above, so DFT didn't follow it."}, {"sort": "exchange of its H with the face's Ge–H", "equation": "Ge–H* + SiH₂Cl₂ → Ge–SiHCl₂* + H₂", "outcome": "The potential ranked it behind those above, so DFT didn't follow it."}], "rates": {"about": "Rates are by transition-state theory, from each named method's energies on r²SCAN+rVV10's structures, with a value for each temperature. The spread is the range of the methods' logarithms. rev-vdW-DF2 and optB88-vdW are close kin, so their agreement shows little. Gases are ideal, with their translation, rigid rotation, symmetry number and spin. Calculated vibrations are r²SCAN+rVV10's harmonic ones, of the whole molecule and of the surface's light atoms that it engages. A small imaginary one counts as real, and any under 50 cm⁻¹ is raised to that. Estimated vibrations come from a rule of ours, which turns a gas's rigid motions into soft vibrations and is fitted to calculated ones, so their prefactors are only typical ones. On 919 calculated states, most of them outside that fit, it misses the free energy's thermal part by 12% on average (about 13-fold in a rate at 280 °C), and by far more with bulky ligands, so it's shifted to match a like calculated state where there is one. Every site is taken to cover 0.2 nm², to match the calculated one, to ignore its neighbours and to trap each molecule that strikes it while it's empty. Desorption follows from that by detailed balance. “At once” marks a constant over kT/h, about 10¹³ s⁻¹, where this theory fails and no spread is given. A reaction's rate is how fast an unreacted site is converted for good, if that were its only reaction. A product can fall back until its by-product leaves, or until a further step uses it up, which is assumed to take a second. Only the time that a site spends unreacted is counted, so a rate can exceed that step's. The rate includes the wait for a molecule, so it can't exceed the collisions, and methods that all reach that limit may still differ on the barrier. Tunnelling, other conformers and a weakly bound molecule's free gliding are left out, so the spread isn't the whole error. These are single steps on an ideal face, and not rates of growth.", "celsius": [150, 250, 350, 450], "gas_pressure_Pa": 10, "log10_collisions_with_a_site_per_second": [4.4, 4.4, 4.3, 4.3], "the_whole_molecule": {"vibrations": "calculated", "entropy_of_adsorption_J_per_mol_K_at_250_C_and_1_bar": -144, "desorption": {"log10_rate_constant_per_second": {"r²SCAN+rVV10": ["at once", "at once", "at once", "at once"], "rev-vdW-DF2": ["at once", "at once", "at once", "at once"], "optB88-vdW": [12.5, "at once", "at once", "at once"], "HSE06-D3(BJ)": [11.7, 12.5, 13.0, "at once"], "ωB97M-V": [12.1, 12.8, "at once", "at once"]}}, "log10_share_of_sites_taken_if_it_did_not_react": {"r²SCAN+rVV10": [-9.0, -9.5, -9.8, -10.0], "rev-vdW-DF2": [-9.5, -9.9, -10.2, -10.3], "optB88-vdW": [-8.1, -8.8, -9.2, -9.5], "HSE06-D3(BJ)": [-7.3, -8.1, -8.7, -9.0], "ωB97M-V": [-7.7, -8.4, -8.9, -9.3], "spread": [2.2, 1.8, 1.5, 1.3]}}, "reactions": [{"equation": "Ge–H* + SiH₂Cl₂ → Ge–Cl* + SiH₃Cl", "vibrations": "calculated", "over_its_transition_state_from_the_bound_molecule": {"log10_prefactor_per_second_at_250_C": 12.3, "arrhenius_activation_energy_eV_at_250_C": {"r²SCAN+rVV10": 1.35, "rev-vdW-DF2": 1.15, "optB88-vdW": 1.16, "HSE06-D3(BJ)": 1.33, "ωB97M-V": 1.56}, "log10_rate_constant_per_second": {"r²SCAN+rVV10": [-3.8, -0.7, 1.4, 2.9], "rev-vdW-DF2": [-1.4, 1.2, 3.0, 4.3], "optB88-vdW": [-1.5, 1.2, 3.0, 4.2], "HSE06-D3(BJ)": [-3.6, -0.6, 1.5, 3.0], "ωB97M-V": [-6.2, -2.7, -0.3, 1.5], "spread": [4.8, 3.9, 3.3, 2.8]}}, "log10_reverse_rate_constant_per_second": {"r²SCAN+rVV10": [-1.7, 0.9, 2.7, 4.0], "rev-vdW-DF2": [-0.5, 1.9, 3.5, 4.7], "optB88-vdW": [-0.7, 1.7, 3.4, 4.6], "HSE06-D3(BJ)": [-1.8, 0.8, 2.6, 3.9], "ωB97M-V": [-3.5, -0.5, 1.5, 2.9], "spread": [3.0, 2.4, 2.0, 1.8]}, "desorption_of_its_by_product": {"log10_rate_constant_per_second": {"r²SCAN+rVV10": ["at once", "at once", "at once", "at once"], "rev-vdW-DF2": ["at once", "at once", "at once", "at once"], "optB88-vdW": [12.7, "at once", "at once", "at once"], "HSE06-D3(BJ)": [12.2, 12.8, "at once", "at once"], "ωB97M-V": [12.7, "at once", "at once", "at once"]}}, "log10_chance_that_a_colliding_molecule_reacts_before_it_leaves": {"r²SCAN+rVV10": [-17.1, -14.5, -12.7, -11.4], "rev-vdW-DF2": [-15.4, -13.1, -11.5, -10.4], "optB88-vdW": [-14.0, -12.0, -10.6, -9.5], "HSE06-D3(BJ)": [-15.3, -13.0, -11.5, -10.3], "ωB97M-V": [-18.3, -15.5, -13.5, -12.1], "spread": [4.3, 3.5, 2.9, 2.6]}, "log10_rate_per_site_per_second_if_it_were_the_only_reaction": {"r²SCAN+rVV10": [-12.7, -10.2, -8.4, -7.1], "rev-vdW-DF2": [-11.0, -8.7, -7.2, -6.1], "optB88-vdW": [-9.6, -7.6, -6.3, -5.3], "HSE06-D3(BJ)": [-10.9, -8.7, -7.2, -6.0], "ωB97M-V": [-13.9, -11.1, -9.2, -7.8], "spread": [4.3, 3.5, 2.9, 2.5]}}, {"equation": "Ge–H* + SiH₂Cl₂ → Ge–SiH₂Cl* + HCl", "vibrations": "calculated and estimated", "over_its_transition_state_from_the_bound_molecule": {"log10_prefactor_per_second_at_250_C": 12.3, "log10_rate_constant_per_second": {"r²SCAN+rVV10": [-7.0, -3.4, -0.8, 1.0], "rev-vdW-DF2": [-5.1, -1.8, 0.5, 2.1], "optB88-vdW": [-5.6, -2.2, 0.1, 1.8], "HSE06-D3(BJ)": [-7.1, -3.4, -0.9, 0.9], "ωB97M-V": [-10.5, -6.1, -3.2, -1.0], "spread": [5.4, 4.3, 3.7, 3.1]}}, "log10_rate_per_site_per_second_if_it_were_the_only_reaction": {"r²SCAN+rVV10": [-16.0, -12.8, -10.6, -9.0], "rev-vdW-DF2": [-14.7, -11.7, -9.7, -8.2], "optB88-vdW": [-13.7, -11.0, -9.1, -7.7], "HSE06-D3(BJ)": [-14.4, -11.5, -9.5, -8.1], "ωB97M-V": [-18.2, -14.6, -12.1, -10.3], "spread": [4.5, 3.6, 3.0, 2.6]}}]}, "run_times": ["placing of the adsorbate's starts, by geometry alone: 3 s on 4 vCPUs (AMD EPYC).", "relaxations with a learned potential, and not DFT, 2 runs (85 atoms): 2 to 18 s each on one shared H100.", "anneals by molecular dynamics, and relaxations with a learned potential, and not DFT, 3 runs (80 to 85 atoms): 31 to 60 s each on one shared H100.", "search for poses with the learned potential PET-MAD-S 1.6.0 and D3 (85 atoms): 716 s on 16 vCPUs (AMD EPYC).", "r²SCAN+rVV10 relaxation, with the learned potential PET-MAD choosing the steps, 13 runs (80 to 85 atoms): 53 to 220 s each on 16 vCPUs (AMD EPYC, Intel Xeon).", "r²SCAN+rVV10 single point, with a search for lower electronic states, 14 runs (80 to 85 atoms): 105 to 350 s each on 16 vCPUs (AMD EPYC, Intel Xeon).", "r²SCAN+rVV10 relaxation of a molecule in the DFT code, with the learned potential PET-MAD choosing the steps, 3 runs (2 to 5 atoms): 14 to 23 s each on 8 vCPUs (AMD EPYC, Intel Xeon).", "r²SCAN+rVV10 single point of a molecule in the DFT code, with a search for lower electronic states, 3 runs (2 to 5 atoms): 19 to 24 s each on 8 vCPUs (AMD EPYC, Intel Xeon).", "search for the step's paths with the learned potential PET-MAD and D3(BJ), 4 runs (85 atoms): 867 to 6,307 s each on 16 vCPUs (AMD EPYC, Intel Xeon).", "first guesses at the step's saddles with the learned potential PET-MAD and D3(BJ), 4 runs (85 atoms): 158 to 259 s each on 16 vCPUs (AMD EPYC, Intel Xeon).", "searches for saddles and their ends with a learned potential, and not DFT, 12 runs (85 atoms): 15 to 239 s each on one shared H100.", "turning groups about their bonds, with no energies, 4 runs: 2 to 3 s each on 4 vCPUs (AMD EPYC, Intel Xeon).", "checks of the proposed structures with the learned potential PET-MAD and D3(BJ), 4 runs (85 atoms): 80 to 99 s each on 8 vCPUs (AMD EPYC, Intel Xeon).", "r²SCAN+rVV10 search for saddles and their ends in the DFT code, with the learned potential PET-MAD choosing the steps, 2 runs (85 atoms): 876 to 1,091 s each on 32 vCPUs (AMD EPYC).", "rev-vdW-DF2 single point of a molecule in the DFT code, with a search for lower electronic states, 3 runs (2 to 5 atoms): 15 to 29 s each on 8 vCPUs (AMD EPYC, Intel Xeon).", "optB88-vdW single point of a molecule in the DFT code, with a search for lower electronic states, 3 runs (2 to 5 atoms): 14 to 30 s each on 8 vCPUs (AMD EPYC, Intel Xeon).", "HSE06-D3(BJ) single point of a molecule in the DFT code, with a search for lower electronic states, 3 runs (2 to 5 atoms): 17 to 31 s each on 8 vCPUs (AMD EPYC, Intel Xeon).", "ωB97M-V single point of a molecule in the DFT code, with a search for lower electronic states, 3 runs (2 to 5 atoms): 41 to 82 s each on 8 vCPUs (AMD EPYC, Intel Xeon).", "rev-vdW-DF2 single point, with a search for lower electronic states, 2 runs (80 to 85 atoms): 87 to 103 s each on 16 vCPUs (AMD EPYC, Intel Xeon).", "optB88-vdW single point, with a search for lower electronic states, 2 runs (80 to 85 atoms): 117 to 222 s each on 16 vCPUs (AMD EPYC, Intel Xeon).", "HSE06-D3(BJ) single point, with a search for lower electronic states, 2 runs (80 to 85 atoms): 822 to 826 s each on 16 vCPUs (AMD EPYC, Intel Xeon).", "ωB97M-V single point, with a search for lower electronic states, 2 runs (80 to 85 atoms): 2,312 to 2,953 s each on 16 vCPUs (AMD EPYC, Intel Xeon).", "rev-vdW-DF2 single points on 4 structures in the DFT code, with a search for lower electronic states, 2 runs (85 atoms): 383 to 1,420 s each on 16 vCPUs (AMD EPYC, Intel Xeon).", "optB88-vdW single points on 4 structures in the DFT code, with a search for lower electronic states, 2 runs (85 atoms): 463 to 524 s each on 16 vCPUs (AMD EPYC, Intel Xeon).", "HSE06-D3(BJ) single points on 4 structures in the DFT code, with a search for lower electronic states, 2 runs (85 atoms): 2,580 to 3,609 s each on 16 vCPUs (AMD EPYC, Intel Xeon).", "ωB97M-V single points on 4 structures in the DFT code, with a search for lower electronic states, 2 runs (85 atoms): 9,977 to 10,057 s each on 16 vCPUs (AMD EPYC).", "r²SCAN+rVV10 force constants by finite differences in the DFT code, 6 runs (80 to 85 atoms): 132 to 1,405 s each on 16 vCPUs (AMD EPYC, Intel Xeon).", "r²SCAN+rVV10 force constants by finite differences in the DFT code, 2 runs (5 atoms): 76 to 236 s each on 8 vCPUs (AMD EPYC, Intel Xeon)."]}